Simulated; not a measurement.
{"formula": "Mn3Pa2O8", "space_group": "C2/m", "property": "refractive index and optical absorption", "method": {"name": "r²SCAN+U by independent particles, moved to HSE06's gap, without excitons, local fields, phonons or spin–orbit coupling", "program": "dft", "known_error": "We have no test on magnets, and in our tests on 54 other crystals with direct gaps over 1.2 eV, it missed the refractive index measured below the gap by 3% on average."}, "notes": ["In a magnet one shift for all transitions is crude, and those within an ion's own shell, which colour many such crystals, are missing. If p, d or f levels of Pa form a band edge, spin–orbit coupling mixes them, which can brighten a weak or forbidden transition, though not one that parity forbids, and can shrink the spread between polarisations. r²SCAN+U misplaces the f levels of Pa, so the transitions from or to them are unreliable.", "Spin–orbit coupling, which is left out, narrows the band gap by an estimated 0.05 eV, and may move the onsets by as much.", "The onsets share the error of HSE06's gap. In our tests on eight chalcogenides of divalent manganese, HSE06 missed the measured gap by 0.3 eV on average, and was about 1 eV too narrow in the one oxide.", "The remaining notes are on the crystal's structure and ground state.", "Few compounds of Pa have been made, so a missing competing phase is likelier than usual.", "In our tests on oxides of divalent Mn or Ni, the gap in r²SCAN with a U was mostly too narrow, by up to 1.8 eV.", "r²SCAN+U can choose the wrong magnetic order, or give one to a crystal that really has none."], "values": {"refractive_index_at_long_wavelengths": 2.18, "electronic_permittivity": 4.74, "refractive_index_at_589_nm": 2.3, "refractive_index_at_589_nm_by_polarisation": {"at 10° from c": 2.26, "along b": 2.28, "nearly perpendicular to the bc plane": 2.35}, "birefringence_at_long_wavelengths": 0.068, "birefringence_at_589_nm": 0.091, "abbe_number": null, "onset_of_direct_absorption_at_1_per_μm_eV": 2.71, "onset_above_band_gap_eV": 0.11, "onset_of_direct_absorption_at_10_per_μm_eV": 3.31, "direct_absorption_at_589_nm_per_μm": 0, "efficiency_of_an_ideal_solar_cell_0.5_μm_thick_by_direct_absorption_percent": 8.0}, "structure": {"cell": {"a": 11.384, "b": 6.247, "c": 5.221, "beta": 111.12}, "sites": [["Mn", "2a", 0, 0, 0], ["Mn", "4h", 0, 0.2667, 0.5], ["Pa", "4i", 0.2705, 0, 0.8209], ["O", "4i", 0.1157, 0, 0.4397], ["O", "4i", 0.3858, 0, 0.5927], ["O", "8j", 0.1284, 0.2287, 0.9213]], "relaxed_in": "r²SCAN+U (U = 1.7 eV on Mn)", "starting_structure": "a calculated one from the Alexandria database"}, "ground_state": {"method": "r²SCAN+U", "program": "dft", "energy_above_hull_meV_per_atom": 92, "magnetic_order": "antiferromagnetic"}, "notes_on_the_results": {"notes": ["Every transition is moved up by 1.10 eV, which makes the least direct gap 2.71 eV, as in HSE06. The band gap in HSE06 is 2.60 eV, and without phonons nothing is absorbed between the two.", "The transition across r²SCAN+U's least direct gap is weak: its Kane energy 2|p|²/m is 0.04 eV, as a mean over polarisations. No transition at that point up to 3.0 eV higher has a mean Kane energy of 1 eV.", "Some polarisation reaches 1 per μm at 2.71 eV, and at 2.95 eV all of them do, a spread of 0.24 eV. The first polarisation lies along b and the last nearly perpendicular to the bc plane, 89° apart.", "Up to 10 eV, the mean ε₂, smoothed by 0.1 eV, has peaks of 4.2 at 3.6 eV and 3.8 at 6.1 eV.", "The mean index rises by 0.1430 from 656 to 486 nm, for an Abbe number of 9.1, which doesn't count, since the crystal absorbs at or near those wavelengths.", "Sunlight (AM1.5G) offers 5.0 mA/cm² above the band gap of 2.60 eV, of which a film 500 nm thick on a mirror, with no reflection at its front, absorbs 3.8 by direct transitions. With only the radiative loss of a perfect absorber with that gap, a film's efficiency would be 8.0%."]}, "run_times": {"this_property": ["HSE06 single point with band energies (26 atoms, 24 k-points, bands at 6 k-points, spin-polarised): 17 min on 16 vCPUs (Intel Xeon).", "r²SCAN+U single point with independent-particle optics, 2 runs (26 atoms, 126 k-points, spin-polarised): 98 s (1 k-point for the optics, 115 empty bands) and 43 min (154 empty bands, k·p interpolation between the k-points) on 16 vCPUs.", "Together these used 16 vCPU-hours."]}}